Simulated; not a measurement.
{"formula": "C14H8Ag2N8", "space_group": "P-1", "property": "dielectric response", "method": {"name": "r²SCAN perturbation theory for the field, and r²SCAN+rVV10 finite displacements for the vibrations, at 0 K", "program": "dft", "known_error": "In our tests against measurements, in r²SCAN, electronic permittivities under 5, in transition metals' compounds, were typically 10% off (4 crystals), and static ones under 20 were 4% off (85, mostly measured at room temperature), but no tested crystal was molecular or hydrogen-bonded."}, "notes": ["Harmonic stretches of bonds to H lie several per cent above the real ones.", "Any group that turns in the real crystal, and would add to the static permittivity, is held here in one orientation.", "The indices and the reflectance, at normal incidence, hold well below the gap and above the vibrations, and the polarisability is by Clausius and Mossotti's relation. A single permittivity is a mean over directions, and the single index and the reflectance follow from the mean electronic permittivity. The principal indices are listed lowest first, and the birefringence is their spread.", "Tensors have x along a and y in the plane of a and b, and a Born tensor is that of the atom at its site's listed position, with a row for each direction of the field. An element's sites are numbered in the structure's order.", "The listed frequencies are harmonic, at Γ and transverse, with each degenerate set given once. Stability away from Γ wasn't calculated.", "The remaining notes are on the crystal's structure and ground state.", "The gap in r²SCAN+rVV10 is typically 20 to 30% too narrow, by our tests."], "structure": {"cell": {"a": 5.914, "b": 7.44, "c": 8.014, "alpha": 87.75, "beta": 84.53, "gamma": 80.66}, "sites": [["Ag", "2i", 0.1743, 0.1005, 0.3969], ["C", "2i", 0.0232, 0.4583, 0.9171], ["C", "2i", 0.0976, 0.6197, 0.3455], ["C", "2i", 0.1453, 0.5285, 0.1959], ["C", "2i", 0.2389, 0.3605, 0.8654], ["C", "2i", 0.2744, 0.2762, 0.7126], ["C", "2i", 0.2606, 0.9132, 0.0288], ["C", "2i", 0.3188, 0.8368, 0.7489], ["N", "2i", 0.108, 0.282, 0.609], ["N", "2i", 0.222, 0.9946, 0.153], ["N", "2i", 0.3358, 0.849, 0.6017], ["N", "2i", 0.3098, 0.8015, 0.9075], ["H", "2i", 0.2281, 0.6172, 0.4321], ["H", "2i", 0.3161, 0.4525, 0.1681], ["H", "2i", 0.3797, 0.3458, 0.944], ["H", "2i", 0.4401, 0.199, 0.6706]], "relaxed_in": "r²SCAN+rVV10", "starting_structure": "a measured one from the Crystallography Open Database"}, "values": {"static_permittivity": 5.33, "electronic_permittivity": 3.47, "ionic_permittivity": 1.86, "refractive_index": 1.86, "principal_refractive_indices": [1.597, 1.739, 2.198], "birefringence": 0.601, "reflectance_below_the_gap": 0.091, "electronic_polarisability_Å3_per_formula_unit": 37.3, "static_permittivity_tensor": [[5.82, -0.02, 0.18], [-0.02, 4.36, 0], [0.18, 0, 5.81]], "electronic_permittivity_tensor": [[2.88, -0.18, 0.14], [-0.18, 2.95, 0.69], [0.14, 0.69, 4.57]], "born_charges_e": [{"site": "Ag", "mean": 1.09, "tensor": [[1.12, -0.04, 0.08], [0, 0.95, 0.09], [0.16, -0.02, 1.2]]}, {"site": "C1", "mean": 0.34, "tensor": [[0.27, -0.05, 0.03], [-0.08, 0.17, 0.23], [0.01, 0.18, 0.57]]}, {"site": "C2", "mean": 0.24, "tensor": [[0.1, 0.12, 0.3], [-0.12, 0.11, -0.01], [-0.13, 0.24, 0.51]]}, {"site": "C3", "mean": -0.28, "tensor": [[-0.12, -0.19, -0.32], [-0.04, -0.08, -0.11], [-0.11, -0.2, -0.64]]}, {"site": "C4", "mean": -0.29, "tensor": [[-0.19, 0.17, 0.28], [0.09, -0.28, -0.38], [0.08, -0.17, -0.42]]}, {"site": "C5", "mean": 0.21, "tensor": [[0.24, -0.24, -0.21], [0.08, 0.12, 0.37], [0.2, 0.07, 0.28]]}, {"site": "C6", "mean": 1.29, "tensor": [[0.41, -0.1, -0.11], [-0.06, 1.04, 0.99], [-0.11, 1.64, 2.44]]}, {"site": "C7", "mean": 1.38, "tensor": [[0.11, -0.01, 0.12], [0.03, 0.22, -0.17], [-0.01, -0.21, 3.8]]}, {"site": "N1", "mean": -0.58, "tensor": [[-0.45, 0, -0.04], [-0.1, -0.5, -0.15], [0, -0.12, -0.77]]}, {"site": "N2", "mean": -1.0, "tensor": [[-0.64, 0.02, 0.03], [0.01, -0.81, -0.34], [0.01, -0.62, -1.54]]}, {"site": "N3", "mean": -1.31, "tensor": [[-0.94, 0.07, -0.04], [0.06, -0.73, -0.04], [-0.05, 0.06, -2.26]]}, {"site": "N4", "mean": -1.7, "tensor": [[-0.39, 0.12, -0.04], [0.07, -0.9, -0.47], [0.03, -0.84, -3.8]]}, {"site": "H1", "mean": 0.14, "tensor": [[0.09, 0.08, -0.04], [0.06, 0.17, 0.06], [-0.03, 0.05, 0.17]]}, {"site": "H2", "mean": 0.12, "tensor": [[0.09, 0.06, 0.01], [0.06, 0.16, -0.05], [0.02, -0.02, 0.12]]}, {"site": "H3", "mean": 0.16, "tensor": [[0.17, -0.04, -0.03], [-0.06, 0.21, -0.08], [0, -0.03, 0.09]]}, {"site": "H4", "mean": 0.18, "tensor": [[0.14, 0.02, -0.03], [-0.01, 0.14, 0.03], [-0.06, -0.01, 0.26]]}], "infrared_active_frequencies_cm-1": [49, 71, 91, 102, 119, 125, 135, 156, 165, 178, 190, 235, 264, 399, 463, 483, 519, 532, 633, 644, 686, 748, 822, 875, 931, 990, 1013, 1030, 1062, 1090, 1150, 1247, 1302, 1364, 1445, 1446, 1516, 1562, 1640, 2209, 2290, 3174, 3187, 3193, 3215], "permittivity_that_each_adds": [0.48, 0.57, 0.01, 0.27, 0.01, 0.07, 0.12, 0.02, 0.01, 0.05, 0.05, 0.01, 0.02, 0.0, 0.02, 0.03, 0.0, 0.0, 0.01, 0.01, 0.0, 0.0, 0.01, 0.0, 0.0, 0.0, 0.0, 0.0, 0.0, 0.0, 0.0, 0.0, 0.0, 0.0, 0.0, 0.01, 0.0, 0.0, 0.0, 0.06, 0.01, 0.0, 0.0, 0.0, 0.0], "other_optical_frequencies_cm-1": [39, 58, 86, 88, 101, 106, 120, 135, 143, 160, 173, 182, 250, 265, 393, 409, 436, 492, 519, 539, 579, 632, 668, 747, 787, 869, 903, 931, 984, 1018, 1041, 1112, 1121, 1270, 1309, 1313, 1365, 1446, 1458, 1550, 1597, 1641, 2215, 2273, 3173, 3188, 3191, 3214], "highest_polar_longitudinal_frequency_cm-1": 3216}, "ground_state": {"method": "r²SCAN+rVV10", "program": "dft", "energy_above_hull_meV_per_atom": 308, "magnetic_order": "none"}, "notes_on_the_results": {"notes": ["Light that passes straight through the layers has indices of 1.622 and 2.190, which differ by 0.568.", "For a field straight across the layers the static permittivity is 5.75. Of the 1.86 that the ions add to the mean permittivity, 0.57 comes from the vibration at 71 cm⁻¹ (kinetic energy 52% Ag, 24% C and 22% N), 0.48 from that at 49 cm⁻¹ (52% Ag, 32% C and 14% N) and 0.27 from that at 102 cm⁻¹ (50% N and 46% C). The polar vibrations' mean frequency, weighted by what each adds and taken over inverse squares, is 72 cm⁻¹.", "The lowest optical vibration's kinetic energy is 92% Ag, and the highest one's 92% H.", "The structure's symmetry forbids piezoelectricity.", "The remaining notes are on the crystal's structure and ground state.", "Its volume ends 8% smaller than in the measured structure from which it began. The calculation leaves out thermal and zero-point expansion."]}, "run_times": {"this_property": ["r²SCAN+rVV10 finite-difference Γ-point phonons with their ground state (32 atoms, 45 k-points): 13 min on 16 vCPUs (Intel Xeon).", "r²SCAN DFPT permittivity and Born charges with their ground state (32 atoms, 45 k-points, further k-points of its own for the field's response): 26 s on 16 vCPUs (AMD EPYC).", "Together these used 3.7 vCPU-hours."]}}